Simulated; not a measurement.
{"formula": "Tl2NpPuS4", "space_group": "P2/m", "property": "magnetic ground state among collinear orders", "method": {"name": "r²SCAN+rVV10", "program": "dft", "known_error": "On compounds of Ce, Yb and the actinides in our tests, it told rightly whether a magnet has a net moment or is an antiferromagnet in 29 of 41, and gave moments to 30 of 43 that have no magnetic order."}, "notes": ["The moments are spins alone, and a site's is that within a sphere whose radius is about 0.4 of its atom's shortest bond.", "A label such as S1 counts that element's sites, in the structure's order.", "The values with spin–orbit coupling rest on a further run, with no atom moved and the spins started along c. All the others leave it out. A small change in an actinide's spin doesn't show that the coupling matters little.", "A partly filled 5f shell has several states in r²SCAN, and a calculation can end in one that is up to 0.1 eV per atom above the lowest, with another gap and another ranking of the magnetic orders.", "The moments on neptunium and plutonium are the spins alone, without the orbital moment, which opposes the spin and is usually as large or larger. The real moments on neptunium and plutonium, and their order, may be quite different, or they may vanish. With five 5f electrons plutonium's real moment is about 1 μB at most, and with six it is zero, so a larger spin here doesn't mean a larger real moment.", "r²SCAN puts the filled 5f levels of neptunium and plutonium too high and the empty ones too low, so the real gap may be much wider than r²SCAN's."], "caution": "Some of these results are doubtful; see the notes after them.", "values": {"magnetic_order": "antiferromagnetic", "kind_of_order_is_decided_in_this_method": false, "net_moment_μB_per_formula_unit": 0.0, "site_moments_μB": {"Np": [3.6, -3.6], "Pu": [4.76, -4.76], "S1": [0.04, -0.04], "S2": [0.06, -0.06]}, "with_spin_orbit": {"sizes_of_spin_moments_μB": {"Np": 3.45, "Pu": 4.57}}, "without_it_on_the_same_k_points": {"sizes_of_spin_moments_μB": {"Np": 3.6, "Pu": 4.76}}, "list_of_orders": null}, "structure": {"cell": {"a": 7.09, "b": 4.128, "c": 7.763, "beta": 107.96}, "sites": [["Tl", "1a", 0, 0, 0], ["Tl", "1e", 0.5, 0.5, 0], ["Np", "1f", 0, 0.5, 0.5], ["Pu", "1g", 0.5, 0, 0.5], ["S", "2m", 0.2349, 0, 0.7027], ["S", "2n", 0.2656, 0.5, 0.298]], "relaxed_in": "r²SCAN+rVV10", "starting_structure": "a calculated one from the Alexandria database"}, "ground_state": {"method": "r²SCAN+rVV10", "program": "dft", "energy_above_hull_meV_per_atom": 0}, "notes_on_the_results": {"notes": ["A run with spin–orbit coupling can settle in several states, so it was started both afresh and from the saved density of a run without the coupling. The start from the density gives the values with the coupling, since it ended 79 meV per Np or Pu atom below the fresh start, which had a gap of 0.12 eV. These starts can't rule out a still lower state. Each run that read the density was on the DFT code, and its time includes a repeat of the run that saved it.", "The magnetic order is undecided, since the lowest states are too close to rank with confidence. One of them has a net moment of 9.0 μB per formula unit, and the values are for another. Spins are parallel out to 7.13 Å, and opposed in all of the Np–Pu pairs at 7.75 Å and in all of the Np–Np pairs at 7.76 Å. The spins form alternating (001) layers, 7.4 Å apart.", "This is the lowest state found from nine collinear starts. With the full k-points, and relaxed only where that promised a gain, this state lies 0.9 meV per Np or Pu atom below parallel spins. Relaxing this order promised next to no gain, so its structure is the one to which the parallel start relaxed.", "The runs that ranked the magnetic orders may have filled the f orbitals differently, so the energies of the first, rougher runs aren't listed."]}}